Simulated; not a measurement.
{"formula": "K3Na2LiTeO6", "space_group": "Cc", "property": "large polarons", "method": {"name": "r²SCAN, by Fröhlich's model and Feynman's solution of it, from the band masses, the Born charges and the vibrations at Γ", "program": "dft", "known_error": "In our tests on six simple semiconductors and halides, the electrons' coupling lay within 20% of the value that follows from measurements in five (listed by Devreese, arXiv:cond-mat/0004497) and was half of it in CuCl (whose measured phonon we took from memory), and holes, edges of d or f bands and compounds of Pb, Bi or Po weren't tested."}, "notes": ["Spin–orbit coupling is left out. Where an edge is made of the levels of Te, other than s levels, it can change that carrier's mass severalfold, and the other values change with the mass.", "Masses are in electron masses, at the polar phonons' energy from each band edge, and α is the Fröhlich coupling. The model leaves out short-range forces, which can trap a carrier whatever its α.", "Here k is in the reciprocal vectors of the cell that is given.", "The remaining notes are on the crystal's structure and ground state.", "The gap in r²SCAN is typically 20 to 30% too narrow, by our tests."], "caution": "Some of these results are doubtful; see the notes after them.", "values": {"electron_frohlich_coupling": 3.49, "electron_polaron_binding_meV": 147, "electron_polaron_mass_m_e": 1.0, "hole_frohlich_coupling": 13.4, "hole_polaron_binding_meV": null, "hole_polaron_mass_m_e": null, "mean_longitudinal_polar_phonon_meV": 40}, "structure": {"cell": {"a": 9.238, "b": 11.909, "c": 6.761, "beta": 93.7}, "sites": [["K", "4a", 0, 0.0167, 0], ["K", "4a", 0.1476, 0.4598, 0.5343], ["K", "4a", 0.3294, 0.0485, 0.3464], ["Na", "4a", 0.0476, 0.2709, 0.8826], ["Na", "4a", 0.2443, 0.2854, 0.1854], ["Li", "4a", 0.1368, 0.2196, 0.5323], ["Te", "4a", 0.3892, 0.2426, 0.781], ["O", "4a", 0.0025, 0.3799, 0.1805], ["O", "4a", 0.0637, 0.1627, 0.2823], ["O", "4a", 0.2136, 0.1473, 0.7699], ["O", "4a", 0.2771, 0.3673, 0.878], ["O", "4a", 0.3323, 0.2874, 0.507], ["O", "4a", 0.4469, 0.1996, 0.0552]], "relaxed_in": "r²SCAN", "starting_structure": "a measured one from the Crystallography Open Database"}, "ground_state": {"method": "r²SCAN", "program": "dft", "energy_above_hull_meV_per_atom": 0, "magnetic_order": "none"}, "notes_on_the_results": {"notes": ["ε∞ is 2.79 and ε₀ is 9.84, and 1/ε∞ − 1/ε₀, as a mean over directions, is 0.254. The longitudinal polar modes that screen most lie between 13 and 83 meV. One mean stands for them only roughly.", "Electrons, at Γ: the conductivity mass is 0.46, and α uses ⟨√m⟩² = 0.46. Summed over the polar modes, α is 3.49, and with a mean phonon of 40 meV the length √(ħ/2mω) is 14.3 Å. The polaron is bound by 147 meV, and its mass is 1.0.", "Holes, at the zone-boundary point k = (0, 1, 0): the conductivity mass is 5.8, and α uses ⟨√m⟩² = 6.9. Summed over the polar modes, α is 13.38, and with a mean phonon of 40 meV the length √(ħ/2mω) is 3.7 Å. The polaron is bound by 876 meV, and its mass is 7300. With the band's anisotropy, the coupling is taken to add to the polaron's mass as α = 16.64 would in a round band. By direction and band, the masses run from about 2.9 to 25 or more, so one mass stands for them only roughly. The polaron's binding and mass count as no value, since so strongly coupled a carrier may well trap itself and hop, which a large polaron's model doesn't describe. At Γ the valence bands are within 0.03 eV of this edge, which a parabola with that conductivity mass wouldn't be, so the holes' values are rough."]}, "run_times": {"this_property": ["r²SCAN DFPT Γ-point phonons, permittivity and Born charges with their ground state (26 atoms, 24 k-points, further k-points of its own for the field's response): 70 s on 16 vCPUs (AMD EPYC).", "r²SCAN single point with band energies, 2 runs (26 atoms, 24 k-points, bands at 105 k-points): 31 to 42 s each on 16 vCPUs (Intel Xeon).", "Together these used 38 vCPU-minutes."]}}